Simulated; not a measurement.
{"material": "PbZr₀.₇₅Ti₀.₂₅O₃/YSc₀.₇₅Lu₀.₂₅O₃ on CaZr₀.₂₅Hf₀.₇₅O₃(001)", "family": "junctions of perovskite oxides", "design": {"substrate": "CaZr0.25Hf0.75O3", "face": "001", "first": "PbZr0.75Ti0.25O3", "second": "YSc0.75Lu0.25O3"}, "junction": "PbZr₀.₇₅Ti₀.₂₅O₃/YSc₀.₇₅Lu₀.₂₅O₃ on CaZr₀.₂₅Hf₀.₇₅O₃(001)", "structure": "perovskite", "substrate": "CaZr₀.₂₅Hf₀.₇₅O₃", "face": "(001)", "method": {"program": "dft", "version": "0.2.0 for most permittivities and relaxations of superlattices", "settings": "PAW at 520 eV. Each layer is relaxed in r²SCAN as a strained bulk crystal. Its band edges are those of a dielectric-dependent hybrid, which is PBE0 with its share of exact exchange set once to the inverse of the layer's electronic permittivity in r²SCAN. r²SCAN adds the shifts from a finer k-mesh and from spin–orbit coupling. The potentials at the atoms of an r²SCAN superlattice line up the two layers, whose middles are held while the interfaces relax, and the barriers are the mean of its two interfaces'."}, "check_against_measurements": {"summary": "The barrier for holes was compared with five measured junctions (Schafranek et al., 2011; Treske et al., 2015; Baniecki et al., 2017; Kim et al., 2019; Hoffmann et al., 2026), which are too few for a verdict. Two of the five are photoemission values that their authors think 0.3 and 0.4 eV too small, and two more junctions were left out since laboratories disagree. Its mean error was 0.58 eV in a value, more than the measured values' mean size of 0.34 eV, and 0.43 eV in a change between two junctions, which beats predicting no change (0.73 eV) only through one of the five. Two barriers calculated as 1.1 eV were measured as 0.16 and 0.30 eV, and one calculated as −0.54 eV as 0.15 eV. HSE06, which hadn't been chosen beforehand, did better on the same five, with 0.37 eV in a value and 0.16 eV in a change. The barrier for electrons did worse than predicting no change, with a mean error of 1.2 eV on six junctions, whose values were derived from valence offsets and gaps, or from tunnelling fits that their authors call underestimates (Kim et al., 2017 and 2019; Cho et al., 2021). Alloys and the gaps are unchecked.", "properties": {"barrier for holes": {"bar": "missed, with too few cases, an error in a change of 0.43 eV, against a bar of 0.35 and 0.73 for predicting no change, and an error in a value of 0.58 eV, against a bar of 0.17", "least_change_taken_as_resolved": "0.75 eV"}}, "failed": {"barrier for electrons": "an error in a change of 0.83 eV, against a bar of 0.13 and 0.27 for predicting no change"}}, "warnings": "An alloy is one small ordered cell, the interfaces are undoped, and the atoms don't vibrate. Whether a layer could be grown, or would relax its strain, separate or take another structure, is untested. Each bulk layer keeps a centre of inversion, so a ferroelectric is calculated unpolarised. The superlattice's free planes can polarise. In five junctions with a titanate, barring their moves in the plane changed the r²SCAN line-up by up to 0.05 eV. Relaxed in the DFT code's r²SCAN, eleven alloys' lattice constants lay from 0.1% below to 0.8% above the interpolated ones, so an alloy's strains can be out by that much. Two B cations in equal amounts are in rock-salt order, whose gap may be far from a random alloy's. The layers share an AO plane at one interface and a BO₂ plane at the other, and the barriers are the mean of the two. Those planes leave no charge even where the cations' valences differ, so any electron gas is left out.", "definitions": "The barrier for electrons is the second layer's conduction edge less the first's, and that for holes is the first's valence edge less the second's. Of the four methods, the last is the result, and the only one that the check against measurements speaks of. The substrate only sets the lattice in the plane. Strain is positive under tension, against a lattice that in an alloy is interpolated linearly between calculated ones.", "barriers_from_the_first_layer_into_the_second_eV": {"r²SCAN": {"electrons": 2.032, "holes": 0.108}, "HSE06": {"electrons": 2.383, "holes": 0.54}, "dielectric-dependent hybrid": {"electrons": 2.581, "holes": 0.858}, "that hybrid with spin–orbit coupling": {"electrons": 2.844, "holes": 0.682}}, "calculated_alignment": "straddling (type I)", "layers": [{"material": "PbZr₀.₇₅Ti₀.₂₅O₃", "is_an_ordered_model_of_an_alloy": true, "strains_along_the_cell_vectors_in_the_plane_percent": [-2.2, -2.2], "principal_strains_in_the_plane_percent": [-2.2, -2.2], "strain_along_the_growth_percent": 2.36, "mean_bonds_A": {"Zr–O": 2.088, "Ti–O": 1.978}, "mean_B_O_B_angles_degrees": {"in the plane": 158.4, "across the plane": 166.3}, "electronic_permittivity_r2scan": 6.33, "share_of_exact_exchange": 0.158, "orbitals_of_the_edges_r2scan": {"valence": {"O 2p": 0.754, "Pb 6s": 0.236, "Pb 6p": 0.006}, "conduction": {"O 2p": 0.012, "Zr 4d": 0.251, "Ti 3d": 0.714, "Pb 6p": 0.021}}, "gap_eV": {"r²SCAN": 2.513, "HSE06": 3.132, "dielectric-dependent hybrid": 3.185, "that hybrid with spin–orbit coupling": 2.93}, "structure_before_relaxing_A": {"symbols": ["O", "O", "O", "O", "O", "O", "O", "O", "O", "O", "O", "O", "Zr", "Zr", "Zr", "Ti", "Pb", "Pb", "Pb", "Pb"], "cell": [[5.648, 0.0, 0.0], [0.0, 5.648, 0.0], [0.0, 0.0, 8.277708]], "positions": [[1.2708, 1.5532, -0.206919], [4.0948, 1.2708, 0.206919], [1.5532, 4.3772, -0.206919], [4.3772, 4.0948, 0.206919], [0.282432, 0.0, 2.069427], [2.541568, 2.824, 2.069427], [1.5532, 1.2708, 4.345774], [4.3772, 1.5532, 3.931935], [1.2708, 4.0948, 4.345774], [4.0948, 4.3772, 3.931935], [-0.282432, 0.0, 6.208281], [3.106432, 2.824, 6.208281], [0.0, 0.0, 0.0], [2.824, 2.824, 0.0], [0.0, 0.0, 4.138854], [2.824, 2.824, 4.138854], [2.824, 0.0, 2.069427], [0.0, 2.824, 2.069427], [2.824, 0.0, 6.208281], [0.0, 2.824, 6.208281]]}, "structure_after_relaxing_A": {"symbols": ["O", "O", "O", "O", "O", "O", "O", "O", "O", "O", "O", "O", "Zr", "Zr", "Zr", "Ti", "Pb", "Pb", "Pb", "Pb"], "cell": [[5.648, 0.0, 0.0], [0.0, 5.648, 0.0], [0.01919, -0.062487, 8.360565]], "positions": [[1.078753, 1.704464, 8.167345], [3.867587, 1.045918, 0.010159], [1.799603, 4.539595, 8.350405], [4.588437, 3.881049, 0.19322], [0.191412, 0.159622, 2.09431], [2.653819, 2.63456, 2.146897], [1.603281, 1.296577, 4.374105], [4.34289, 1.573941, 4.162582], [1.3243, 4.011572, 4.197983], [4.063909, 4.288936, 3.98646], [5.475778, -0.222109, 6.266255], [3.013371, 2.950953, 6.213667], [0.0, -0.0, -0.0], [2.824, 2.824, -0.0], [0.009595, -0.031244, 4.180282], [2.833595, 2.792756, 4.180282], [2.793473, 0.061563, 2.121926], [0.057568, 2.776372, 2.177121], [2.873717, -0.12405, 6.238639], [-0.038378, 2.809141, 6.183444]]}}, {"material": "YSc₀.₇₅Lu₀.₂₅O₃", "is_an_ordered_model_of_an_alloy": true, "strains_along_the_cell_vectors_in_the_plane_percent": [0.52, 0.52], "principal_strains_in_the_plane_percent": [0.52, 0.52], "strain_along_the_growth_percent": 0.04, "mean_bonds_A": {"Sc–O": 2.115, "Lu–O": 2.188}, "warning": "The spin–orbit shift of a valence edge with Lu 4f in it is r²SCAN's, and is too large. In LaLuO₃ the DFT code gives 0.21 eV in r²SCAN, and 0.04 eV in the hybrid itself.", "mean_B_O_B_angles_degrees": {"in the plane": 140.4, "across the plane": 134.7}, "electronic_permittivity_r2scan": 4.3, "share_of_exact_exchange": 0.232, "orbitals_of_the_edges_r2scan": {"valence": {"O 2p": 0.786, "Lu 4f": 0.195, "Y 4d": 0.013}, "conduction": {"O 2p": 0.053, "Sc 3d": 0.791, "Lu 5d": 0.032, "Y 5s": 0.007, "Y 4d": 0.111}}, "gap_eV": {"r²SCAN": 4.653, "HSE06": 6.055, "dielectric-dependent hybrid": 6.623, "that hybrid with spin–orbit coupling": 6.456}, "structure_before_relaxing_A": {"symbols": ["O", "O", "O", "O", "O", "O", "O", "O", "O", "O", "O", "O", "Sc", "Sc", "Sc", "Lu", "Y", "Y", "Y", "Y"], "cell": [[5.648, 0.0, 0.0], [0.0, 5.648, 0.0], [0.0, 0.0, 7.922492]], "positions": [[1.2708, 1.5532, -0.198049], [4.0948, 1.2708, 0.198049], [1.5532, 4.3772, -0.198049], [4.3772, 4.0948, 0.198049], [0.282419, 0.0, 1.980623], [2.541581, 2.824, 1.980623], [1.2708, 1.5532, 4.159295], [4.0948, 1.2708, 3.763197], [1.5532, 4.3772, 4.159295], [4.3772, 4.0948, 3.763197], [-0.282419, 0.0, 5.941869], [3.106419, 2.824, 5.941869], [0.0, 0.0, 0.0], [2.824, 2.824, 0.0], [0.0, 0.0, 3.961246], [2.824, 2.824, 3.961246], [2.824, 0.0, 1.980623], [0.0, 2.824, 1.980623], [2.824, 0.0, 5.941869], [0.0, 2.824, 5.941869]]}, "structure_after_relaxing_A": {"symbols": ["O", "O", "O", "O", "O", "O", "O", "O", "O", "O", "O", "O", "Sc", "Sc", "Sc", "Lu", "Y", "Y", "Y", "Y"], "cell": [[5.648, 0.0, 0.0], [0.0, 5.648, 0.0], [-0.0373, -0.060444, 7.949975]], "positions": [[1.065208, 1.669409, 7.430447], [3.921449, 1.087897, 0.513497], [1.689251, 4.499659, 7.436479], [4.545492, 3.918147, 0.519529], [0.74305, 0.327338, 1.979569], [2.059933, 3.162907, 1.935869], [1.008859, 1.697263, 4.546038], [3.927965, 1.020611, 3.381619], [1.682735, 4.566945, 4.568356], [4.601841, 3.890293, 3.403937], [4.86765, -0.387782, 5.970406], [3.550767, 2.424649, 6.014107], [-0.0, -0.0, 0.0], [2.824, 2.824, 0.0], [-0.01865, -0.030222, 3.974988], [2.80535, 2.793778, 3.974988], [2.905991, -0.317145, 1.930799], [-0.088433, 2.490942, 1.953643], [2.70471, 0.256701, 6.019176], [0.051133, 3.096614, 5.996333]]}}], "superlattice": {"thicknesses_A": {"PbZr₀.₇₅Ti₀.₂₅O₃": 23.0, "YSc₀.₇₅Lu₀.₂₅O₃": 25.8}, "atoms_held": [1, 3, 6, 8, 11, 14, 17, 20, 23, 26, 29, 31, 34, 36, 39, 42, 45, 48, 51, 53, 56, 59, 63, 66, 70, 73, 76, 79, 82, 85, 89, 92, 95, 98, 102, 105, 108, 111, 115, 118], "structure_before_relaxing_A": {"symbols": ["O", "O", "O", "O", "O", "O", "O", "O", "O", "O", "O", "O", "O", "O", "O", "O", "O", "O", "O", "O", "O", "O", "O", "O", "O", "O", "O", "O", "O", "O", "O", "O", "O", "Zr", "Zr", "Zr", "Zr", "Zr", "Zr", "Zr", "Zr", "Ti", "Ti", "Ti", "Pb", "Pb", "Pb", "Pb", "Pb", "Pb", "Pb", "Pb", "Pb", "Pb", "Pb", "O", "O", "O", "O", "O", "O", "O", "O", "O", "O", "O", "O", "O", "O", "O", "O", "O", "O", "O", "O", "O", "O", "O", "O", "O", "O", "O", "O", "O", "O", "O", "O", "O", "O", "O", "O", "O", "O", "O", "Sc", "Sc", "Sc", "Sc", "Sc", "Sc", "Sc", "Sc", "Sc", "Sc", "Lu", "Lu", "Lu", "Y", "Y", "Y", "Y", "Y", "Y", "Y", "Y", "Y", "Y", "Y", "Y", "Y"], "cell": [[5.648, 0.0, 0.0], [0.0, 5.648, 0.0], [-0.068452, -0.368282, 48.828972]], "positions": [[0.99111, 1.398669, 48.635753], [1.078753, 1.704464, 8.167345], [1.097943, 1.641977, 16.52791], [3.886777, 0.983431, 8.370724], [3.905967, 0.920944, 16.731289], [1.711961, 4.2338, 48.818813], [1.799603, 4.539595, 8.350405], [1.818793, 4.477108, 16.71097], [4.607627, 3.818562, 8.553785], [4.626817, 3.756075, 16.91435], [0.191412, 0.159622, 2.09431], [0.210602, 0.097135, 10.454875], [0.229792, 0.034648, 18.81544], [2.653819, 2.63456, 2.146897], [2.673009, 2.572073, 10.507462], [2.692199, 2.509586, 18.868027], [1.603281, 1.296577, 4.374105], [1.622471, 1.23409, 12.73467], [1.641661, 1.171603, 21.095235], [4.34289, 1.573941, 4.162582], [4.36208, 1.511454, 12.523147], [4.38127, 1.448967, 20.883712], [1.3243, 4.011572, 4.197983], [1.34349, 3.949085, 12.558548], [1.36268, 3.886598, 20.919113], [4.063909, 4.288936, 3.98646], [4.083099, 4.226449, 12.347025], [4.102289, 4.163962, 20.70759], [5.475778, 5.425891, 6.266255], [5.494968, 5.363404, 14.62682], [3.013371, 2.950953, 6.213667], [3.032561, 2.888466, 14.574232], [3.051751, 2.825979, 22.934797], [-0.0, 0.0, 0.0], [0.01919, -0.062487, 8.360565], [0.03838, -0.124974, 16.72113], [2.84319, 2.761513, 8.360565], [2.86238, 2.699026, 16.72113], [0.009595, -0.031244, 4.180282], [0.028785, -0.093731, 12.540847], [0.047975, -0.156218, 20.901412], [2.833595, 2.792756, 4.180282], [2.852785, 2.730269, 12.540847], [2.871975, 2.667782, 20.901412], [2.793473, 0.061563, 2.121926], [2.812663, -0.000924, 10.482491], [2.831853, -0.063411, 18.843056], [0.057568, 2.776372, 2.177121], [0.076758, 2.713885, 10.537686], [0.095948, 2.651398, 18.898251], [2.873717, 5.52395, 6.238639], [2.892907, 5.461463, 14.599204], [5.609622, 2.809141, 6.183444], [-0.019188, 2.746654, 14.544009], [2e-06, 2.684167, 22.904574], [1.145955, 1.542903, 24.459519], [1.108655, 1.482459, 32.409494], [1.071355, 1.422015, 40.359469], [3.964896, 0.900947, 25.492544], [3.927596, 0.840503, 33.442519], [3.890296, 0.780059, 41.392494], [3.921449, 1.087897, 0.513497], [1.769998, 4.373153, 24.465551], [1.732698, 4.312709, 32.415526], [1.695398, 4.252265, 40.365501], [4.588939, 3.731197, 25.498576], [4.551639, 3.670753, 33.448551], [4.514339, 3.610309, 41.398526], [4.545492, 3.918147, 0.519529], [0.786497, 0.140388, 26.958616], [0.749197, 0.079944, 34.908591], [0.711897, 0.0195, 42.858566], [2.10338, 2.975957, 26.914916], [2.06608, 2.915513, 34.864891], [2.02878, 2.855069, 42.814866], [1.052306, 1.510313, 29.525085], [1.015006, 1.449869, 37.47506], [0.977706, 1.389425, 45.425035], [3.971412, 0.833661, 28.360666], [3.934112, 0.773217, 36.310641], [3.896812, 0.712773, 44.260616], [1.726182, 4.379995, 29.547403], [1.688882, 4.319551, 37.497378], [1.651582, 4.259107, 45.447353], [4.645288, 3.703343, 28.382984], [4.607988, 3.642899, 36.332959], [4.570688, 3.582455, 44.282934], [4.948397, 5.133712, 22.999478], [4.911097, 5.073268, 30.949453], [4.873797, 5.012824, 38.899428], [4.836497, 4.95238, 46.849403], [3.594214, 2.237699, 30.993154], [3.556914, 2.177255, 38.943129], [3.519614, 2.116811, 46.893104], [0.043447, -0.18695, 24.979047], [0.006147, -0.247394, 32.929022], [-0.031153, -0.307838, 40.878997], [2.867447, 2.63705, 24.979047], [2.830147, 2.576606, 32.929022], [2.792847, 2.516162, 40.878997], [2.824, 2.824, -0.0], [0.024797, -0.217172, 28.954035], [-0.012503, -0.277616, 36.90401], [-0.049803, -0.33806, 44.853985], [2.848797, 2.606828, 28.954035], [2.811497, 2.546384, 36.90401], [2.774197, 2.48594, 44.853985], [2.949438, 5.143905, 26.909846], [2.912138, 5.083461, 34.859821], [2.874838, 5.023017, 42.809796], [5.603014, 2.303992, 26.93269], [5.565714, 2.243548, 34.882665], [5.528414, 2.183104, 42.83264], [2.785457, 0.130195, 23.048248], [2.748157, 0.069751, 30.998223], [2.710857, 0.009307, 38.948198], [2.673557, -0.051137, 46.898173], [0.09458, 2.909664, 30.97538], [0.05728, 2.84922, 38.925355], [0.01998, 2.788776, 46.87533]]}, "structure_after_relaxing_A": {"symbols": ["O", "O", "O", "O", "O", "O", "O", "O", "O", "O", "O", "O", "O", "O", "O", "O", "O", "O", "O", "O", "O", "O", "O", "O", "O", "O", "O", "O", "O", "O", "O", "O", "O", "Zr", "Zr", "Zr", "Zr", "Zr", "Zr", "Zr", "Zr", "Ti", "Ti", "Ti", "Pb", "Pb", "Pb", "Pb", "Pb", "Pb", "Pb", "Pb", "Pb", "Pb", "Pb", "O", "O", "O", "O", "O", "O", "O", "O", "O", "O", "O", "O", "O", "O", "O", "O", "O", "O", "O", "O", "O", "O", "O", "O", "O", "O", "O", "O", "O", "O", "O", "O", "O", "O", "O", "O", "O", "O", "O", "Sc", "Sc", "Sc", "Sc", "Sc", "Sc", "Sc", "Sc", "Sc", "Sc", "Lu", "Lu", "Lu", "Y", "Y", "Y", "Y", "Y", "Y", "Y", "Y", "Y", "Y", "Y", "Y", "Y"], "cell": [[5.648, 0.0, 0.0], [0.0, 5.648, 0.0], [-0.068452, -0.368282, 48.828972]], "positions": [[1.089953, 1.219836, 48.310886], [1.078753, 1.704464, 8.167345], [1.094926, 1.627228, 16.562601], [3.886777, 0.983431, 8.370724], [3.942106, 0.945498, 16.819238], [1.579947, 4.055251, 48.294012], [1.799603, 4.539595, 8.350405], [1.822239, 4.472203, 16.599319], [4.607627, 3.818562, 8.553785], [4.62085, 3.749037, 16.941603], [0.243365, -0.144522, 2.072528], [0.210602, 0.097135, 10.454875], [0.340016, -0.151389, 18.855065], [2.637879, 2.638003, 2.181118], [2.673009, 2.572073, 10.507462], [2.537672, 2.767697, 18.883304], [1.459148, 1.390616, 4.366089], [1.622471, 1.23409, 12.73467], [1.373337, 1.416058, 21.276265], [4.128848, 1.274875, 4.069072], [4.36208, 1.511454, 12.523147], [4.012787, 1.086133, 20.696247], [1.504838, 4.125047, 4.314843], [1.34349, 3.949085, 12.558548], [1.778782, 4.312538, 21.318875], [4.305105, 4.004735, 3.997063], [4.083099, 4.226449, 12.347025], [4.438611, 3.831622, 20.644561], [5.438439, 5.432688, 6.264629], [5.494968, 5.363404, 14.62682], [3.083896, 2.714388, 6.228713], [3.032561, 2.888466, 14.574232], [3.297991, 2.475708, 22.826236], [-0.063522, -0.004821, -0.00749], [0.01919, -0.062487, 8.360565], [0.046771, -0.149021, 16.740268], [2.84319, 2.761513, 8.360565], [2.844073, 2.678804, 16.737862], [0.02987, -0.018462, 4.187538], [0.028785, -0.093731, 12.540847], [0.012024, -0.134129, 20.965219], [2.807336, 2.825818, 4.137094], [2.852785, 2.730269, 12.540847], [2.956553, 2.719706, 20.979813], [2.834473, 0.176763, 2.234691], [2.812663, -0.000924, 10.482491], [2.828492, -0.283336, 18.869787], [-0.035441, 2.925518, 2.200824], [0.076758, 2.713885, 10.537686], [0.077216, 2.603936, 18.820756], [2.872458, 5.779496, 6.234644], [2.892907, 5.461463, 14.599204], [5.562567, 2.87785, 6.216834], [-0.019188, 2.746654, 14.544009], [0.164179, 2.774844, 22.976214], [1.354009, 1.442552, 24.445981], [1.108655, 1.482459, 32.409494], [1.069253, 1.416526, 40.355476], [4.129766, 1.029976, 25.423831], [3.927596, 0.840503, 33.442519], [3.893952, 0.774894, 41.384117], [3.792931, 0.917299, 0.215756], [1.960041, 4.490531, 24.473244], [1.732698, 4.312709, 32.415526], [1.692726, 4.244216, 40.357171], [4.619804, 3.813967, 25.508015], [4.551639, 3.670753, 33.448551], [4.508875, 3.608434, 41.393958], [4.692357, 3.744499, 0.212667], [0.841033, 0.157277, 26.941915], [0.749197, 0.079944, 34.908591], [0.729916, 0.010133, 42.848736], [2.125384, 3.015131, 26.866252], [2.06608, 2.915513, 34.864891], [2.019904, 2.843965, 42.806193], [1.071816, 1.518974, 29.509472], [1.015006, 1.449869, 37.47506], [1.00684, 1.33583, 45.45532], [4.017786, 0.883147, 28.280857], [3.934112, 0.773217, 36.310641], [3.929683, 0.710655, 44.232461], [1.711019, 4.371394, 29.57364], [1.688882, 4.319551, 37.497378], [1.651192, 4.225118, 45.444932], [4.656269, 3.730687, 28.366154], [4.607988, 3.642899, 36.332959], [4.565882, 3.5713, 44.266707], [5.059411, 5.486019, 22.942712], [4.909103, 5.086472, 30.938824], [4.873797, 5.012824, 38.899428], [4.862964, 4.947792, 46.819896], [3.595693, 2.243663, 30.975156], [3.556914, 2.177255, 38.943129], [3.494764, 2.107636, 46.871687], [0.157145, -0.206282, 24.969107], [0.006147, -0.247394, 32.929022], [-0.026692, -0.313858, 40.870692], [2.901296, 2.697169, 24.95265], [2.830147, 2.576606, 32.929022], [2.787132, 2.5098, 40.875105], [2.892097, 2.826927, 0.01533], [0.046046, -0.205333, 28.93493], [-0.012503, -0.277616, 36.90401], [-0.022563, -0.364353, 44.820403], [2.857185, 2.636598, 28.924023], [2.811497, 2.546384, 36.90401], [2.770242, 2.461948, 44.842443], [3.019213, 5.205723, 26.791684], [2.912138, 5.083461, 34.859821], [2.894183, 5.006484, 42.804862], [5.600985, 2.311787, 26.92757], [5.565714, 2.243548, 34.882665], [5.516386, 2.168984, 42.815872], [2.820079, 0.191175, 22.911271], [2.74385, 0.077565, 31.000216], [2.710857, 0.009307, 38.948198], [2.658444, -0.062627, 46.917267], [0.105017, 2.919766, 30.960639], [0.05728, 2.84922, 38.925355], [0.019225, 2.749376, 46.889161]]}}, "run_times": ["r²SCAN relaxation of a strained layer in the DFT code, 4 runs (20 atoms): 86 to 182 s each on 16 vCPUs (Intel Xeon).", "r²SCAN bands and permittivity of a strained layer in the DFT code, 2 runs (20 atoms): 183 to 205 s each on 16 vCPUs (Intel Xeon).", "r²SCAN, HSE06, dielectric-dependent hybrid and spin–orbit levels of a strained layer in the DFT code, 2 runs (20 atoms): 236 to 399 s each on 16 vCPUs (Intel Xeon).", "r²SCAN relaxation of the superlattice (120 atoms): 571 s on 16 vCPUs (Intel Xeon)."]}